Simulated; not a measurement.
{"formula": "LaAcFeN3", "space_group": "P2_1/m", "property": "relaxed structure and formation energy", "method": {"name": "r²SCAN", "program": "dft", "known_error": "On compounds other than oxides and halides in our tests, it missed measured formation enthalpies by 0.06 eV per atom and volumes by 1.6% on average."}, "notes": ["A learned potential took the relaxation's first steps, and DFT finished it. No distortion of lower symmetry was looked for, except any that an order of spins or orbitals brings, so the crystal may be unstable against one.", "The values with spin–orbit coupling rest on a further run, with no atom moved and the spins started along c. All the others leave it out.", "The hull is built from a list of measured and predicted phases of these elements, in the same method. Most of those were relaxed by a learned potential and then loosely by DFT, which in a few left the potential's cell as it was.", "In our tests the cohesive energies of 22 transition metals missed by 0.4 eV per atom on average, and a compound carries its elements' errors in proportion.", "A label such as N1 counts that element's sites, in the structure's order.", "Our list of phases has no other structure of this formula, so none was compared.", "Actinium has no stable isotope, so this crystal is radioactive.", "r²SCAN can choose the wrong magnetic order, or give one to a crystal that really has none."], "caution": "Some of these results are doubtful; see the notes after them.", "values": {"formation_energy_eV_per_atom": -1.006, "energy_above_hull_meV_per_atom": 131, "cohesive_energy_eV_per_atom": 5.42, "band_gap_eV": 0.72, "gap_is_direct": false, "least_direct_gap_eV": 0.79, "density_g_per_cm3": 7.18, "volume_Å3_per_atom": 17.88, "magnetic_order": "antiferromagnetic", "kind_of_order_is_decided_in_this_method": true, "net_moment_μB_per_formula_unit": 0.0, "formation_energy_with_spin_orbit_eV_per_atom": -1.005, "band_gap_with_spin_orbit_eV": 0.72, "dimensions_of_bonding": 3, "is_polar": false, "nearest_neighbours_Å": {"Fe–N": 1.86, "La–N": 2.39, "Ac–N": 2.58}, "neighbours": {"La": "6 N (1 at 2.39, 2 at 2.57 and 3 at 2.71 Å), 2 Fe at 3.18 Å, 4 La (2 at 3.62 and 2 at 3.68 Å) and 3 Ac (1 at 3.64 and 2 at 3.85 Å)", "Fe": "4 N (1 at 1.86, 1 at 1.87 and 2 at 2.06 Å), 2 Fe at 2.52 Å, 2 La at 3.18 Å and 3 Ac (1 at 3.30 and 2 at 3.32 Å)", "Ac": "7 N at 2.58 to 3.01 Å, 3 Fe (1 at 3.30 and 2 at 3.32 Å), 4 Ac (2 at 3.62 and 2 at 4.08 Å) and 3 La (1 at 3.64 and 2 at 3.85 Å)", "N1": "3 Fe (1 at 1.87 and 2 at 2.06 Å), 1 La at 2.71 Å and 2 Ac at 3.01 Å", "N2": "1 Fe at 1.86 Å, 3 Ac (1 at 2.58 and 2 at 2.90 Å) and 2 La at 2.71 Å", "N3": "3 La (1 at 2.39 and 2 at 2.57 Å) and 2 Ac at 2.61 Å"}, "lowest_mixture_of_other_formulas": [{"formula": "AcFeN2", "space_group": "P3_121", "share_of_atoms": 0.667, "formation_energy_eV_per_atom": -0.94, "structure_is_from": "Alexandria"}, {"formula": "LaN", "space_group": "I4mm", "share_of_atoms": 0.333, "formation_energy_eV_per_atom": -1.531, "structure_is_from": "our own calculations"}], "energy_above_that_mixture_meV_per_atom": 131}, "structure": {"cell": {"a": 7.594, "b": 3.615, "c": 7.915, "beta": 99}, "sites": [["La", "2e", 0.1819, 0.25, 0.1339], ["Fe", "2e", 0.5956, 0.25, 0.5784], ["Ac", "2e", 0.1884, 0.25, 0.675], ["N", "2e", 0.4983, 0.25, 0.3469], ["N", "2e", 0.8441, 0.25, 0.6153], ["N", "2e", 0.8634, 0.25, 0.0998]], "relaxed_in": "r²SCAN", "before_relaxation": {"source": "a calculated one from the Alexandria database", "space_group": "P2_1/m", "cell": {"a": 7.483, "b": 3.599, "c": 7.935, "beta": 98.2}, "sites": [["La", "2e", 0.1856, 0.25, 0.1362], ["Fe", "2e", 0.5914, 0.25, 0.5714], ["Ac", "2e", 0.1849, 0.25, 0.674], ["N", "2e", 0.4753, 0.25, 0.3557], ["N", "2e", 0.839, 0.25, 0.6262], ["N", "2e", 0.8597, 0.25, 0.1066]]}}, "notes_on_the_results": {"notes": ["Through its 6 N, La shares edges with 4 La, 2 Fe and 4 Ac, and corners with 1 Fe and 6 Ac. Through its 4 N, Fe shares edges with 2 La, 2 Fe and 3 Ac, and corners with 1 La, 2 Fe (Fe–N–Fe 122°) and 3 Ac. Through its 7 N, Ac shares faces with 2 Ac, edges with 4 La, 3 Fe and 2 Ac, and corners with 6 La and 3 Fe.", "The formation energy is relative to double hcp La, ferromagnetic bcc Fe, fcc Ac and N₂ molecules.", "The LaN in the mixture lies 12 meV per atom below a measured form, which is in space group Fm-3m (COD 1537959).", "The band gap is indirect, from the zone-boundary point k = (0, 0, 0.5) to Γ. The least direct gap lies at Γ. Here k is in the reciprocal axes of the conventional cell.", "Without a U, the gap in r²SCAN of a compound with moments on an open d shell can be several times too narrow."]}, "run_times": {"relaxation_and_ground_state": ["The learned potential PET-OMat, first guess at the structure, which DFT may not use (12 atoms): 8 s on 4 vCPUs (AMD EPYC).", "r²SCAN single point, 8 runs (12 atoms): from 18 s (48 k-points, light settings) to 5.5 min (48 k-points, spin-polarised) on 4 vCPUs (Intel Xeon), summing to 12 min.", "r²SCAN single point, 39 runs (spin-polarised): from 20 s (24 atoms, 24 k-points, light settings) to 3.1 min (24 atoms, 90 k-points, light settings) on 16 vCPUs (Intel Xeon), summing to 39 min.", "r²SCAN relaxation, 6 runs (spin-polarised): from 39 s (12 atoms, 80 k-points, 2 steps) to 16 min (12 atoms, 180 k-points, 27 steps) on 16 vCPUs (Intel Xeon), summing to 51 min.", "r²SCAN single point with band energies, 3 runs (12 atoms, 180 k-points, spin-polarised): from 67 s (bands at 10 k-points) to 2.5 min (bands at 187 k-points) on 16 vCPUs (Intel Xeon), summing to 5.8 min.", "r²SCAN single point with band energies (12 atoms, 60 k-points, bands at 14 k-points, spin-polarised): 2.5 min on 4 vCPUs (Intel Xeon).", "r²SCAN+SOC single point with band energies (12 atoms, 60 k-points, bands at 14 k-points): 4.3 min on 16 vCPUs (Intel Xeon).", "Together these used 28 vCPU-hours."]}}